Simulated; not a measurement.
{"material": "amorphous Al₂O₃", "defect": "interstitial Ag", "method": "These results are calculated by density functional theory, in the hybrid HSE06 unless a key names another functional. The film is modelled by 6 periodic cells, with no surface, which were chosen from 8 for a low energy and a wide gap. First the learned potential PET-MAD-S 1.6 quenched them from the melt at about 60 K/ps, with springs to keep hot anions from pairing. r²SCAN then aged each by keeping whichever of over 100 local disturbances lowered it, and r²SCAN+rVV10 relaxed it to zero stress. Plain r²SCAN then relaxed its atoms once more. Each site is a random hollow of a cell. The film only relaxes about the defect, and isn't melted or annealed with it, so an impurity that was there during growth may be bonded otherwise. The search can move the defect by a bond or more, and to another place at each charge. Our plane-wave PAW DFT code relaxed each charge at fixed volume and spin, first in r²SCAN (500 eV) from distorted starts and from the neighbouring charges' structures, and then in HSE06 (450 eV) from the best of those, and at some sites also from the bond that two holes make in the cell with nothing added, at the k-point (¼, ¼, ¼), with Γ too for the band edges. Spin–orbit coupling and zero-point motion are left out. Charged cells have Kumagai and Oba's correction, and vertical levels that of Gake et al., both in our own code, with the film's dielectric constants from perturbation theory in r²SCAN, at Γ in one to three of its cells. A carrier that is trapped away from the defect gets a point charge of its own, even in a neutral cell. Where such a neutral has one pair and no spin, the defect's point charge is shifted by the dipole of the ions' moves. With a distant carrier the correction is rough, and can be off by more than the error stated below.", "known_error": "In our tests, mostly on vacancies, H and main-group guests in oxides and nitrides, a site's thermodynamic level in HSE06 moved by 0.05 eV in VASP at the same structures (root mean square), by 0.2 in a cell four times as large, and by 0.2 with 60% more starts, which moved a mean of six sites by 0.1. Most hardly moved, and a few by 1 eV or more. Those starts moved HSE06's vertical levels by 0.4 eV, and formation energies in both HSE06 and r²SCAN by 0.2, apart from two sites in Si₃N₄. Where we compared them, HSE06's gaps of such cells lay from about 1.5 eV under measured ones (SiO₂ and AlN) to about 1 over (Nb₂O₅), so whether a level near an edge is in a real film's gap isn't settled.", "check_against_measurements": "In HSE06, eleven vertical levels in amorphous oxides were 0.9 eV from measured absorption, photoemission and detrapping energies (root mean square), which misses our bar of 0.6, though an absorption also has the attraction that these leave out. The error in a change was 1.2 eV, against 2.1 for predicting none. HSE06's thermodynamic levels in two silicate glasses failed against redox potentials in melts: under 80% of pairs were in order, and changes were worse than predicting none. A melt compensates each charge and these cells don't, and the errors follow the defect's charge, by about 1 eV for each unit.", "definitions": "A level is the Fermi level at which two relaxed charges are equal in energy, whatever barrier lies between them. A vertical level keeps the atoms of its first charge, and has no attraction between electron and hole. Each method's edges are its own highest filled and lowest empty levels of the same cell with nothing added. They can be tail states, and they and the film's own traps can lie on the miscoordinated atoms that a fast quench leaves. U is the level at which a charge gains an electron less that at which it loses one. It is given only at sites where every carrier is on or beside the defect, and the spin on the Ag changes in both steps with no bond between anions made or broken, so its mean needn't be the difference of the mean levels. A carrier counts as spread if under about half of it lies in a sphere of 15 atoms' volume. So small a cell can't hold a shallow, hydrogen-like state. A state with no unpaired electron is spin-restricted. Each method has its own state of each charge, which is the lowest that it found before any correction, except that one with a spread carrier has to be 0.7 eV lower to count, and one with a carrier trapped elsewhere 0.5 eV. Charges that weren't tried can be lower, as the film itself can trap further carriers. A bond is any contact within 0.45 Å of the covalent radii's sum that no third atom bridges at over 80°. But two cations, or two anions, that have two N or O neighbours in common count as bonded only if they share a filled orbital near the gap. Formation energies have the Fermi level at the method's own valence edge, and exchange atoms with fcc Ag. They leave out what the glass itself gained, where undoing the defect shows a gain. If the Ag held all the change, its formal valence would be the charge. An atom's spin or share is that in its Voronoi cell. Where a state lists contacts between the film's cations, two that have an N or O neighbour in common appear only if they share a filled orbital near the gap. A real bond can be missing from that list.", "charges_tried": ["+3", "+2", "+1", "0", "−1"], "site": "5 of 6", "place_angstrom": [9.8, 7.68, 0.54], "the_host_cells_atoms_by_number_of_bonds_in_r2scan": {"Al": {"4": 24, "5": 18, "6": 2}, "O": {"2": 4, "3": 58, "4": 4}}, "structure_before_relaxing_made_from_the_r2scan_host": {"lattice_angstrom": [[10.76, 0.053, -0.124], [0.053, 10.451, 0.085], [-0.123, 0.085, 10.452]], "positions_angstrom": {"Al1": [5.57, 2.21, 2.63], "Al2": [6.56, 7.58, 10.44], "Al3": [8.26, 2.24, 7.97], "Al4": [1.29, 0.27, 4.81], "Al5": [3.82, 8.8, 1.04], "Al6": [1.55, 2.89, 6.32], "Al7": [9.18, 9.46, 0.87], "Al8": [4.74, 8.93, 8.48], "Al9": [1.46, 7.59, 5.53], "Al10": [5.71, 5.03, 8.74], "Al11": [4.79, 2.95, 6.31], "Al12": [0.52, 2.79, 3.82], "Al13": [7.01, 4.79, 1.19], "Al14": [9.42, 7.19, 7.05], "Al15": [5.37, 8.27, 4.06], "Al16": [2.75, 3.85, 2.06], "Al17": [10.48, 10.25, 8.64], "Al18": [10.44, 5.08, 5.86], "Al19": [2.83, 6.94, 2.74], "Al20": [4.54, 10.47, 5.92], "Al21": [7.46, 10.22, 8.78], "Al22": [10.41, 4.63, 1.31], "Al23": [8.62, 9.51, 6.16], "Al24": [3.4, 6.16, 10.21], "Al25": [3.14, 4.82, 4.74], "Al26": [3.12, 3.59, 9.37], "Al27": [5.78, 2.25, 10.0], "Al28": [2.93, 1.21, 8.31], "Al29": [8.92, 5.18, 9.27], "Al30": [6.13, 7.31, 6.44], "Al31": [8.54, 0.95, 3.16], "Al32": [6.01, 5.14, 3.85], "Al33": [3.06, 6.56, 7.48], "Al34": [6.32, 10.14, 1.97], "Al35": [1.05, 0.19, 1.58], "Al36": [1.97, 8.87, 8.66], "Al37": [7.49, 4.44, 6.65], "Al38": [0.41, 7.01, 9.93], "Al39": [7.26, 1.35, 5.45], "Al40": [3.32, 0.72, 3.01], "Al41": [8.61, 3.69, 3.66], "Al42": [7.81, 7.52, 2.64], "Al43": [0.09, 2.44, 9.64], "Al44": [0.0, 8.19, 3.4], "O45": [5.49, 1.46, 5.67], "O46": [1.37, 1.04, 3.14], "O47": [6.76, 8.82, 3.2], "O48": [6.01, 1.39, 1.1], "O49": [0.59, 1.65, 5.54], "O50": [2.71, 6.13, 5.79], "O51": [1.42, 7.17, 3.69], "O52": [3.29, 5.27, 3.04], "O53": [8.05, 2.66, 6.27], "O54": [7.42, 4.56, 4.71], "O55": [8.45, 0.11, 4.7], "O56": [7.04, 1.45, 9.08], "O57": [8.14, 3.91, 8.41], "O58": [0.55, 8.76, 9.71], "O59": [2.18, 8.19, 7.05], "O60": [5.66, 6.67, 4.78], "O61": [8.12, 8.06, 0.96], "O62": [2.06, 6.72, 9.09], "O63": [5.58, 8.93, 0.88], "O64": [3.78, 5.03, 8.49], "O65": [10.69, 9.37, 1.88], "O66": [9.83, 6.63, 8.74], "O67": [9.94, 9.14, 7.24], "O68": [5.09, 0.41, 3.1], "O69": [5.96, 3.98, 10.24], "O70": [1.73, 2.61, 9.02], "O71": [7.2, 2.04, 3.66], "O72": [0.63, 9.15, 4.82], "O73": [3.06, 0.19, 4.79], "O74": [4.6, 7.49, 7.51], "O75": [3.69, 2.42, 2.53], "O76": [8.96, 9.92, 9.63], "O77": [0.31, 1.04, 0.32], "O78": [3.44, 9.02, 9.66], "O79": [9.87, 1.58, 8.32], "O80": [6.56, 5.89, 7.41], "O81": [1.49, 0.12, 8.21], "O82": [6.68, 6.2, 2.35], "O83": [2.82, 10.17, 1.64], "O84": [3.09, 4.43, 0.42], "O85": [3.17, 2.38, 6.88], "O86": [5.46, 9.03, 5.64], "O87": [3.96, 8.22, 3.06], "O88": [7.87, 7.94, 6.38], "O89": [8.11, 0.08, 1.75], "O90": [8.69, 4.37, 1.95], "O91": [10.12, 4.03, 10.1], "O92": [0.2, 6.18, 1.0], "O93": [7.58, 5.92, 10.23], "O94": [5.14, 6.53, 10.01], "O95": [4.21, 10.43, 7.67], "O96": [2.98, 7.2, 1.03], "O97": [8.94, 5.47, 6.64], "O98": [10.19, 4.22, 4.36], "O99": [4.72, 4.14, 5.0], "O100": [0.75, 4.2, 7.04], "O101": [7.59, 0.22, 7.0], "O102": [0.03, 6.78, 6.06], "O103": [9.26, 7.51, 3.5], "O104": [5.93, 3.94, 2.46], "O105": [5.82, 3.59, 7.51], "O106": [4.11, 2.1, 9.4], "O107": [0.99, 3.67, 2.22], "O108": [6.44, 8.82, 8.99], "O109": [2.01, 3.51, 4.68], "O110": [9.7, 2.19, 3.15], "Ag111": [9.8, 7.68, 0.54]}}, "gap_in_hse06_ev": 5.31, "gap_in_r2scan_ev": 4.22, "levels": [{"charges": "+3/+2", "above_valence_edge_in_hse06_ev": -0.19, "below_conduction_edge_in_hse06_ev": 5.5, "above_valence_edge_in_r2scan_ev": -0.88, "notes_on_hse06": ["Here it lies below the valence edge, so charge +3 is at best metastable."]}, {"charges": "+2/+1", "above_valence_edge_in_hse06_ev": 0.55, "below_conduction_edge_in_hse06_ev": 4.76, "above_valence_edge_in_r2scan_ev": -0.02}, {"charges": "+1/0", "above_valence_edge_in_hse06_ev": 4.58, "below_conduction_edge_in_hse06_ev": 0.73, "above_valence_edge_in_r2scan_ev": 3.59}, {"charges": "0/−1", "above_valence_edge_in_hse06_ev": 3.84, "below_conduction_edge_in_hse06_ev": 1.48, "above_valence_edge_in_r2scan_ev": 3.06}, {"charges": "+1/−1", "above_valence_edge_in_hse06_ev": 4.21, "below_conduction_edge_in_hse06_ev": 1.1, "above_valence_edge_in_r2scan_ev": 3.32}], "vertical_levels": [{"from_charge": "+3", "to_charge": "+2", "above_valence_edge_in_hse06_ev": 1.2, "below_conduction_edge_in_hse06_ev": 4.11}, {"from_charge": "+2", "to_charge": "+1", "above_valence_edge_in_hse06_ev": 2.11, "below_conduction_edge_in_hse06_ev": 3.2}, {"from_charge": "0", "to_charge": "+1", "above_valence_edge_in_hse06_ev": 2.39, "below_conduction_edge_in_hse06_ev": 2.92}, {"from_charge": "0", "to_charge": "−1", "above_valence_edge_in_hse06_ev": 5.14, "below_conduction_edge_in_hse06_ev": 0.17}, {"from_charge": "−1", "to_charge": "0", "above_valence_edge_in_hse06_ev": 2.4, "below_conduction_edge_in_hse06_ev": 2.91}], "u_by_charge_in_hse06_ev": {"+2": 0.74, "+1": 4.03, "0": -0.75}, "states_in_hse06": [{"charge": "+3", "unpaired_electrons": 0, "carriers": "on or beside the defect", "formation_energy_in_r2scan_ev": 1.02, "correction_included_in_hse06_ev": 2.69, "bonds_of_the_added_Ag": "O at 1.92, O at 1.96, O at 2.07, O at 2.32, Al at 3.08 Å", "other_minima": [{"uncorrected_energy_over_this_in_hse06_ev": -0.24, "unpaired_electrons": 2, "carriers": "some trapped elsewhere in the film"}, {"uncorrected_energy_over_this_in_hse06_ev": 0.13, "unpaired_electrons": 0}, {"uncorrected_energy_over_this_in_hse06_ev": 0.79, "unpaired_electrons": 0, "carriers": "some trapped elsewhere in the film"}], "unpaired_electrons_tried_in_either_method": [0, 2], "starts": {"HSE06": 4, "r²SCAN": 32}, "largest_force_ev_per_angstrom": 0.012, "relaxed_positions_of_atoms_that_moved_over_0.15_angstrom": {"Al2": [6.28, 7.92, 10.47], "Al4": [1.27, 0.11, 4.74], "Al5": [3.72, 8.87, 0.86], "Al6": [1.54, 2.73, 6.25], "Al8": [4.71, 9.0, 8.28], "Al13": [6.85, 4.74, 1.31], "Al18": [10.36, 4.88, 5.9], "Al22": [10.61, 2.7, 1.05], "Al29": [9.07, 5.03, 9.32], "Al32": [5.83, 5.17, 3.94], "Al36": [1.98, 9.03, 8.5], "Al38": [0.46, 7.12, 9.85], "Al41": [8.29, 3.68, 3.95], "Al42": [7.65, 7.51, 2.62], "Al43": [0.17, 2.81, 8.79], "Al44": [0.01, 8.06, 3.26], "O46": [1.38, 0.88, 3.11], "O49": [0.56, 1.56, 5.39], "O54": [7.2, 4.63, 4.89], "O58": [0.62, 8.87, 9.62], "O61": [7.93, 8.03, 0.9], "O63": [5.46, 9.06, 0.92], "O71": [7.37, 2.09, 3.7], "O72": [0.53, 9.02, 4.75], "O77": [0.33, 1.18, 0.4], "O80": [6.66, 5.97, 7.6], "O81": [1.49, 0.25, 8.09], "O82": [6.55, 6.17, 2.42], "O87": [3.86, 8.27, 3.24], "O90": [8.37, 4.2, 2.24], "O91": [10.27, 3.84, 10.04], "O92": [0.23, 6.7, 1.09], "O93": [8.08, 5.57, 10.66], "O98": [9.98, 3.94, 4.43], "O100": [0.42, 3.72, 7.2], "O102": [0.04, 6.56, 6.07], "O103": [9.26, 7.26, 3.21], "O104": [5.78, 3.92, 2.56], "O107": [1.02, 3.51, 2.21], "O108": [6.34, 8.93, 8.96], "O109": [1.77, 3.65, 4.76], "O110": [9.87, 2.03, 2.61], "Ag111": [9.66, 5.57, 1.67]}}, {"charge": "+2", "unpaired_electrons": 1, "carriers": "on or beside the defect", "lowest_of_the_charges_tried_at_fermi_levels": "below 0.55 eV", "formation_energy_in_r2scan_ev": 0.14, "correction_included_in_hse06_ev": 1.53, "bonds_of_the_added_Ag": "O at 2.11, O at 2.18, O at 2.28, O at 2.31 Å", "atoms_with_most_spin": [{"atom": "Ag111", "spin": 0.46}, {"atom": "O92", "spin": 0.23, "from_the_added_atom_angstrom": 2.1, "bonds": "Al at 1.77, Al at 2.08, Ag at 2.11 Å"}, {"atom": "O103", "spin": 0.16, "from_the_added_atom_angstrom": 2.2, "bonds": "Al at 1.74, Al at 1.77, Ag at 2.18 Å"}], "other_minima": [{"uncorrected_energy_over_this_in_hse06_ev": 0.1, "unpaired_electrons": 1}], "unpaired_electrons_tried_in_either_method": [1], "starts": {"HSE06": 2, "r²SCAN": 25}, "largest_force_ev_per_angstrom": 0.011, "relaxed_positions_of_atoms_that_moved_over_0.15_angstrom": {"Al18": [10.33, 4.94, 5.93], "Al22": [10.2, 3.05, 1.2], "Al35": [1.02, 0.38, 1.55], "Al38": [0.42, 7.19, 10.01], "Al41": [8.4, 3.58, 3.64], "Al43": [0.1, 2.96, 8.92], "Al44": [0.18, 8.14, 3.03], "O58": [0.57, 8.92, 9.66], "O65": [10.64, 9.59, 1.83], "O72": [0.62, 9.08, 4.67], "O77": [0.17, 1.54, 0.6], "O82": [6.8, 6.12, 2.4], "O90": [8.58, 3.94, 1.81], "O92": [0.32, 6.98, 1.31], "O98": [10.05, 4.14, 4.34], "O100": [0.38, 3.8, 7.23], "O102": [0.04, 6.61, 6.1], "O103": [9.44, 7.35, 3.28], "O109": [1.84, 3.64, 4.85], "O110": [9.8, 2.12, 2.94], "Ag111": [10.46, 5.57, 2.58]}}, {"charge": "+1", "unpaired_electrons": 0, "carriers": "on or beside the defect", "lowest_of_the_charges_tried_at_fermi_levels": "above 0.55 eV and below 4.21 eV", "formation_energy_in_r2scan_ev": 0.12, "correction_included_in_hse06_ev": 0.58, "bonds_of_the_added_Ag": "O at 2.24, O at 2.33, O at 2.34 Å", "other_minima": [{"uncorrected_energy_over_this_in_hse06_ev": 0.14, "unpaired_electrons": 0}], "unpaired_electrons_tried_in_either_method": [0, 2], "starts": {"HSE06": 2, "r²SCAN": 19}, "largest_force_ev_per_angstrom": 0.029, "relaxed_positions_of_atoms_that_moved_over_0.15_angstrom": {"Al1": [5.39, 2.24, 2.53], "Al15": [5.2, 8.4, 4.01], "Al16": [2.67, 3.71, 2.01], "Al17": [10.46, 10.15, 8.51], "Al18": [10.35, 4.91, 5.94], "Al19": [2.07, 6.57, 2.22], "Al22": [10.16, 3.0, 1.34], "Al25": [3.0, 4.89, 4.68], "Al29": [8.94, 5.13, 9.41], "Al40": [3.39, 0.38, 2.99], "Al41": [8.31, 3.66, 3.76], "Al43": [0.15, 2.53, 9.41], "Al44": [0.01, 8.4, 3.43], "O46": [1.5, 0.79, 3.18], "O52": [2.93, 5.2, 2.96], "O54": [7.25, 4.61, 4.79], "O60": [5.45, 6.75, 4.67], "O68": [5.21, 0.55, 3.13], "O71": [7.39, 2.1, 3.76], "O75": [3.59, 2.31, 2.49], "O77": [0.19, 1.49, 0.55], "O82": [6.81, 6.11, 2.43], "O83": [2.79, 10.32, 1.3], "O87": [3.85, 8.91, 3.0], "O90": [8.53, 3.89, 1.92], "O92": [0.75, 6.45, 1.07], "O93": [7.65, 5.89, 10.37], "O96": [3.3, 7.15, 1.14], "O98": [9.96, 4.02, 4.41], "O99": [4.57, 4.17, 4.93], "O100": [0.45, 3.89, 7.23], "O102": [0.02, 6.6, 6.06], "O103": [9.27, 7.67, 3.43], "O107": [0.93, 3.47, 2.3], "O109": [1.79, 3.66, 4.86], "O110": [9.91, 1.95, 2.86], "Ag111": [9.93, 5.72, 2.34]}}, {"charge": "0", "unpaired_electrons": 1, "carriers": "on or beside the defect", "formation_energy_in_r2scan_ev": 3.71, "bonds_of_the_added_Ag": "O at 2.25, O at 2.44, Al at 2.64, Al at 2.85 Å", "atoms_with_most_spin": [{"atom": "Ag111", "spin": 0.35}, {"atom": "Al42", "spin": 0.11, "from_the_added_atom_angstrom": 2.6, "bonds": "O at 1.75, O at 1.81, O at 1.82, O at 1.84, Ag at 2.64 Å"}], "other_minima": [{"uncorrected_energy_over_this_in_hse06_ev": 0.13, "unpaired_electrons": 1}], "unpaired_electrons_tried_in_either_method": [1], "starts": {"HSE06": 2, "r²SCAN": 24}, "largest_force_ev_per_angstrom": 0.036, "relaxed_positions_of_atoms_that_moved_over_0.15_angstrom": {"Al4": [1.43, 0.22, 4.86], "Al15": [5.18, 8.39, 3.99], "Al16": [2.7, 3.71, 2.02], "Al17": [10.43, 10.11, 8.41], "Al18": [10.35, 4.9, 5.93], "Al19": [2.03, 6.56, 2.22], "Al21": [7.53, 10.15, 8.63], "Al22": [10.18, 3.04, 1.34], "Al23": [8.62, 9.29, 5.78], "Al29": [8.95, 5.13, 9.42], "Al38": [0.53, 7.01, 9.82], "Al40": [3.41, 0.42, 2.99], "Al41": [8.34, 3.72, 3.73], "Al42": [7.85, 7.6, 2.82], "Al43": [0.16, 2.49, 9.43], "Al44": [-0.09, 8.38, 3.5], "O46": [1.51, 0.84, 3.19], "O52": [2.94, 5.21, 2.96], "O54": [7.25, 4.63, 4.79], "O55": [8.53, 0.26, 4.67], "O58": [0.56, 8.76, 9.54], "O60": [5.42, 6.74, 4.68], "O67": [9.87, 9.0, 7.09], "O68": [5.23, 0.55, 3.12], "O71": [7.34, 2.17, 3.69], "O73": [3.18, 0.24, 4.9], "O77": [0.18, 1.48, 0.55], "O82": [6.8, 6.17, 2.44], "O83": [2.77, 10.34, 1.31], "O87": [3.82, 8.92, 3.02], "O90": [8.54, 3.91, 1.89], "O92": [0.79, 6.37, 0.99], "O93": [7.66, 5.92, 10.37], "O96": [3.28, 7.16, 1.16], "O98": [9.97, 3.98, 4.43], "O100": [0.49, 3.9, 7.22], "O101": [7.62, 0.05, 6.85], "O102": [0.02, 6.59, 6.06], "O103": [9.05, 8.28, 4.01], "O107": [0.95, 3.47, 2.29], "O109": [1.82, 3.64, 4.83], "O110": [9.91, 1.98, 2.83], "Ag111": [9.83, 5.96, 2.25]}}, {"charge": "−1", "unpaired_electrons": 0, "carriers": "on or beside the defect", "lowest_of_the_charges_tried_at_fermi_levels": "above 4.21 eV", "formation_energy_in_r2scan_ev": 6.77, "correction_included_in_hse06_ev": -0.22, "bonds_of_the_added_Ag": "Al at 2.48, O at 2.55, Al at 2.58, Al at 2.79 Å", "unpaired_electrons_tried_in_either_method": [0], "starts": {"HSE06": 2, "r²SCAN": 22}, "largest_force_ev_per_angstrom": 0.015, "relaxed_positions_of_atoms_that_moved_over_0.15_angstrom": {"Al2": [6.4, 7.85, 10.67], "Al3": [8.7, 2.55, 8.54], "Al5": [3.9, 8.57, 1.01], "Al10": [5.98, 4.84, 8.7], "Al13": [6.88, 4.91, 1.25], "Al14": [9.3, 7.18, 6.83], "Al15": [5.33, 8.13, 4.0], "Al17": [10.19, 9.89, 8.44], "Al19": [2.68, 6.92, 2.7], "Al20": [4.69, 10.5, 5.83], "Al22": [10.21, 3.86, 0.87], "Al23": [8.49, 9.36, 5.76], "Al24": [3.26, 6.16, 10.35], "Al26": [3.31, 3.62, 9.45], "Al28": [3.12, 1.3, 8.21], "Al29": [8.68, 5.69, 9.46], "Al35": [1.17, -0.04, 1.66], "Al36": [2.0, 9.09, 8.62], "Al38": [0.35, 6.83, 9.59], "Al39": [7.44, 1.38, 6.01], "Al41": [8.52, 3.6, 3.53], "Al42": [7.99, 7.64, 2.89], "Al43": [0.46, 1.78, 9.38], "Al44": [-0.1, 8.21, 3.65], "O45": [5.67, 1.5, 5.71], "O50": [2.75, 6.06, 5.93], "O51": [1.52, 7.3, 3.87], "O52": [3.12, 5.27, 3.02], "O53": [8.26, 2.72, 6.74], "O54": [7.4, 4.4, 4.77], "O55": [8.41, 0.47, 4.85], "O56": [7.26, 1.53, 9.18], "O57": [8.04, 4.25, 8.71], "O58": [0.52, 8.61, 9.41], "O60": [5.54, 6.58, 4.82], "O61": [8.08, 8.11, 1.12], "O62": [1.99, 6.38, 9.05], "O63": [5.57, 9.2, 0.93], "O64": [4.04, 5.1, 8.68], "O66": [9.56, 6.9, 8.57], "O67": [9.79, 9.02, 6.97], "O68": [5.15, 0.54, 3.22], "O70": [1.94, 2.63, 9.0], "O71": [7.25, 2.25, 3.42], "O72": [0.77, 9.19, 4.99], "O76": [8.91, 9.77, 9.68], "O77": [0.64, 0.6, 0.22], "O79": [9.94, 1.21, 8.17], "O81": [1.64, 0.3, 8.15], "O82": [6.91, 6.2, 2.61], "O83": [2.94, 9.99, 1.78], "O86": [5.3, 8.92, 5.57], "O87": [4.06, 7.95, 2.84], "O88": [7.7, 7.85, 6.29], "O90": [8.57, 4.16, 1.7], "O91": [9.95, 2.96, 9.89], "O92": [-0.38, 5.42, 0.11], "O93": [7.15, 6.17, 10.25], "O94": [4.75, 7.03, 10.7], "O96": [2.45, 7.19, 1.0], "O101": [7.47, -0.06, 7.01], "O103": [9.02, 8.53, 4.17], "O104": [5.78, 4.09, 2.45], "O106": [4.3, 2.13, 9.32], "O107": [0.89, 3.56, 2.07], "O108": [6.39, 8.91, 9.12], "O110": [9.73, 2.16, 2.96], "Ag111": [10.02, 6.08, 2.55]}}]}